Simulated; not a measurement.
{"formula": "Ba6AuIn2", "space_group": "P2_1/c", "property": "magnetic ground state among collinear orders", "method": {"name": "r²SCAN", "program": "dft", "known_error": "On metals with no moment on V to Ni or in an f shell in our tests, it told rightly whether a magnet has a net moment or is an antiferromagnet in 4 of 7, gave moments to 7 of 18 that have no magnetic order, and made weak magnets' moments several times too large. Its competing phases and elements may have used any of our builds. Put on one zero, their energies agreed within 0.13 meV per atom in nine of ten, but about one magnetic run in fifty ended in another state."}, "notes": ["The moments are spins alone, and a site's is that within a sphere whose radius is about 0.4 of its atom's shortest bond.", "The values with spin–orbit coupling rest on a further run, with no atom moved and the spins started along c. All the others leave it out.", "r²SCAN can give a metal moments that are too large, or that the real one lacks, and can choose the wrong order."], "caution": "Some of these results are doubtful; see the notes after them.", "structure": {"cell": {"a": 8.081, "b": 9.209, "c": 14.227, "beta": 123.61}, "sites": [["Ba", "4e", 0.1064, 0.1812, 0.4366], ["Ba", "4e", 0.2701, 0.6749, 0.4354], ["Ba", "4e", 0.3809, 0.033, 0.2564], ["Au", "2a", 0, 0, 0], ["In", "4e", 0.2036, 0.1096, 0.7468]], "relaxed_in": "r²SCAN", "starting_structure": "a calculated one from the Alexandria database"}, "values": {"magnetic_order": "ferromagnetic", "kind_of_order_is_decided_in_this_method": true, "net_moment_μB_per_formula_unit": 1.07, "magnetisation_T": 0.028, "site_moments_μB": {"In": 0.25}, "spin_polarisation_at_fermi_level_percent": -79, "with_spin_orbit": {"sizes_of_spin_moments_μB": {"In": 0.25}, "net_spin_moment_μB_per_formula_unit": 1.18}, "without_it_on_the_same_k_points": {"sizes_of_spin_moments_μB": {"In": 0.24}, "net_spin_moment_μB_per_formula_unit": 1.11}, "list_of_orders": [{"order": "parallel spins", "energy_meV_per_magnetic_atom": 0}, {"order": "parallel spins with another filling of the orbitals", "energy_meV_per_magnetic_atom": 7.5}, {"order": "spins opposed in half of the In–In pairs at 5.69 Å and all at 6.38 Å", "energy_meV_per_magnetic_atom": 13.5}, {"order": "spins opposed in none of the In–In pairs at 5.69 Å and all at 6.38 Å", "energy_meV_per_magnetic_atom": 71}]}, "ground_state": {"method": "r²SCAN", "program": "dft", "energy_above_hull_meV_per_atom": 50}, "notes_on_the_results": {"notes": ["By their coarse meshes of k-points, the list's energies can be several meV off.", "The polarisation is averaged over about 0.1 eV, and is negative since it favours the minority spin.", "Started from a learned potential's guess instead, DFT relaxes the crystal into another form, with space group P4_2/mnm and 43.37 Å³ per atom, which is 52 meV per atom lower, and which the energy above the hull doesn't count. That form is ferromagnetic, with moments of up to 0.11 μB within atomic spheres.", "This is the lowest state found from 14 collinear starts. The list's distances and energies, per In, are from rougher runs with fewer k-points, on the structure relaxed from parallel spins. With the two compared states relaxed and with the full k-points, the best other state lies 12.7 meV per In higher. The list leaves out the state without moments, which lies at +76."]}}